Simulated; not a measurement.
{"formula": "Ag3AsO4", "space_group": "C2/c", "property": "band gap", "method": {"name": "HSE06, without phonons or spin–orbit coupling, but for the values that name the coupling", "program": "dft", "known_error": "In our tests on 80 compounds of Cu or Ag, HSE06 missed the measured gap by 0.35 eV on average, and was usually too narrow."}, "notes": ["HSE06's band edges were sought on its k-mesh, at points where the ground state's bands lie at or near their edges, and where its own levels pointed to a narrower gap. So a place that symmetry doesn't fix is usually taken from those bands, and is only rough.", "Coordinates of k are in the reciprocal axes of the conventional cell."], "structure": {"cell": {"a": 10.14, "b": 4.985, "c": 10.296, "beta": 115.47}, "sites": [["Ag", "4a", 0, 0, 0], ["Ag", "8f", 0.2348, 0.4473, 0.0924], ["As", "4e", 0, 0.5202, 0.25], ["O", "8f", 0.0897, 0.3252, 0.3973], ["O", "8f", 0.1214, 0.2841, 0.7195]], "relaxed_in": "r²SCAN", "starting_structure": "a guess, made by putting other elements into another crystal's structure, and relaxing or resizing it with learned potentials"}, "values": {"band_gap_eV": 1.3, "gap_type": "indirect", "valence_top_at": "near k = (0, 0.59, 0)", "conduction_bottom_at": "Γ", "least_direct_gap_eV": 1.8, "least_direct_gap_at": "Γ", "band_gap_with_spin_orbit_eV": 1.29}, "measured": ["Measured on Ag3AsO4 (P-43n): band gap 1.55 eV (powder, diffuse reflectance).", "Measured on Ag3AsO4 (P-43n): band gap 1.6 eV (powder).", "Measured on Ag3AsO4 (P-43n): optical gap 1.55 eV (from a Tauc plot for direct transitions, at an unstated temperature, by diffuse reflectance, on a powder)."], "ground_state": {"method": "r²SCAN", "program": "dft", "energy_above_hull_meV_per_atom": 0, "band_gap_eV": 0.37, "magnetic_order": "none"}, "notes_on_the_results": {"notes": ["The gap with spin–orbit coupling is HSE06's, less the 0.01 eV that the coupling takes from the gap in r²SCAN on this structure."]}, "run_times": {"this_property": ["HSE06 single point with band energies (16 atoms, 64 k-points, bands at 1 k-point): 43 s on 16 vCPUs (AMD EPYC).", "r²SCAN+SOC single point with band energies (16 atoms, 64 k-points, with a search for the band edges over many further k-points): 19 s on 16 vCPUs (AMD EPYC).", "Together these used 17 vCPU-minutes.", "Of these, the runs added for a study of the band edges with spin–orbit coupling (methods run: r²SCAN+SOC) used 5.1 vCPU-minutes.", "A calculation may also rest on runs that weren't added for it."]}}